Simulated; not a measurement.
{"formula": "BaZn(CO3)F2", "space_group": "P6_3/m", "property": "surface energy and band edges", "of": {"face": "(1 0 -1 2)", "termination": "F, with O at 0.57 Å beneath it as cut"}, "method": {"name": "r²SCAN on a slab, with HSE06 for the band edges that are marked so", "program": "dft", "known_error": "In our tests on ten faces, ionisation energies were on average 0.4 eV off in HSE06 and 0.8 in r²SCAN, and up to 1.1 and 1.7 too low (MgO), and seven faces' affinities 0.3 and 0.4 eV off on average, and up to 0.9 and 1.2; the surface energy is untested."}, "notes": ["The band edges are the crystal's own, and leave out the face's states in the gap.", "The cut isn't flat, but goes round some atoms.", "The cut breaks 9.6 Ba–F (2.84 Å), 9.6 Ba–O (2.95 Å) and 3.2 Zn–O (2.02 Å) bonds per nm², for the two new faces together.", "The slab is bare and stoichiometric. A learned potential (PET-OMat) chose its cut and starting positions, from which r²SCAN relaxed it, with its middle held. A reconstruction may have been missed.", "The remaining notes are on the crystal's structure and ground state.", "The gap in r²SCAN is typically 20 to 30% too narrow, by our tests."], "structure": {"cell": {"a": 4.853, "c": 9.812}, "sites": [["Ba", "2b", 0, 0, 0], ["Zn", "2c", "1/3", "2/3", 0.25], ["C", "2d", "2/3", "1/3", 0.25], ["O", "6h", 0.3777, 0.1036, 0.25], ["F", "4f", "1/3", "2/3", 0.0456]], "relaxed_in": "r²SCAN", "starting_structure": "a measured one from the Crystallography Open Database", "slab": {"atoms": 96, "thickness_A": 19.2, "surface_cell": {"a": 4.85, "b": 12.92, "gamma": 90.0}}}, "values": {"surface_energy_J_per_m2": 0.59, "ionisation_energy_eV": 7.69, "electron_affinity_eV": 1.91, "ionisation_energy_hse06_eV": 8.68, "electron_affinity_hse06_eV": 1.54, "gap_at_face_eV": 4.57, "filled_surface_states_above_valence_top_eV": 0.97, "empty_surface_states_below_conduction_bottom_eV": 0.25, "tensile_surface_stress_averaged_over_directions_N_per_m": -0.1, "outer_atoms_move_out_from_slab_middle_A": {"F": -0.31}}, "ground_state": {"method": "r²SCAN", "program": "dft", "energy_above_hull_meV_per_atom": 0, "magnetic_order": "none"}, "run_times": {"this_property": ["The learned potential PET-OMat, first guess at the structure, which DFT may not use (16 atoms): 10 s on 4 vCPUs (AMD EPYC).", "The learned potential PET-OMat, screening and relaxations of candidate slabs, 3 runs (at most 128 atoms): from 4.2 min (1 face) to 29 min (14 faces) on 16 vCPUs, summing to 41 min.", "r²SCAN single point, 9 runs: from 11 s (32 atoms, 54 k-points) to 78 s (160 atoms, 9 k-points, cell with vacuum) on 16 vCPUs (AMD EPYC), summing to 4.5 min.", "r²SCAN single point, 4 runs: from 8 s (16 atoms, 75 k-points) to 33 s (32 atoms, 25 k-points, cell with vacuum) on 4 vCPUs (AMD EPYC), summing to 85 s.", "r²SCAN relaxation in a fixed cell, 6 runs (cell with vacuum): from 14 s (32 atoms, 16 k-points, 4 steps) to 2.9 min (160 atoms, 4 k-points, 7 steps) on 16 vCPUs (AMD EPYC), summing to 7.3 min.", "r²SCAN single point with band energies, 3 runs (cell with vacuum): from 31 s (48 atoms, 25 k-points, bands at 14 k-points) to 3.7 min (160 atoms, 9 k-points, bands at 12 k-points) on 16 vCPUs (AMD EPYC), summing to 5.9 min.", "r²SCAN single point with band energies, 2 runs (16 atoms, bands at 1 k-point): 7 s (32 k-points) and 8 s (75 k-points) on 4 vCPUs (AMD EPYC).", "HSE06 single point with band energies (16 atoms, 32 k-points, bands at 1 k-point): 16 s on 16 vCPUs (AMD EPYC).", "HSE06 single point, 2 runs (cell with vacuum): 84 s (32 atoms, 9 k-points) and 12 min (64 atoms, 3 k-points) on 16 vCPUs (AMD EPYC).", "HSE06 single point (96 atoms, 4 k-points, cell with vacuum): 2.8 min on 16 vCPUs (AMD EPYC).", "Together these used 20 vCPU-hours.", "These runs were for 3 cuts of its faces together."]}}